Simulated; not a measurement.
{"formula": "Sr4Al6O12Se", "space_group": "I-43m", "property": "Seebeck coefficient against doping and temperature", "of": {"carriers": "holes"}, "method": {"name": "Boltzmann equation at a constant relaxation time, on r²SCAN's bands with spin–orbit coupling", "program": "The DFT code and BoltzTraP2 26.3.1", "known_error": "In our only tests with gaps over 1 eV in r²SCAN, on three oxides and TiCoSb, whose gaps reach 2.2 eV, it fell short of all 14 measured coefficients, typically by a third."}, "notes": ["BoltzTraP2 interpolated the bands from 26 k-points that symmetry leaves distinct, and misses further points near the edges by about 1 meV.", "Each mass is that of one parabolic band with as many holes and the same conductivity or Seebeck coefficient.", "While one sign of carrier conducts, the coefficient depends on how the relaxation time changes with energy, and not on its length. The second set of values has scattering in proportion to the density of states, which in doped crystals missed measurements by more, nearly always falling short, and sometimes had the wrong sign.", "The highest power factor is sought among the dopings of 10¹⁷ to 10²¹ per cm³ that give the coefficient the carriers' own sign, and leave the Fermi level within 0.5 eV of the gap.", "Doping only moves the Fermi level in the static crystal's bands, which is crude at 10²¹ per cm³. Phonon drag and polarons are left out, and whether the crystal can be so doped or so heated isn't calculated.", "The remaining notes are on the crystal's structure and ground state.", "The gap in r²SCAN is typically 20 to 30% too narrow, by our tests."], "caution": "Some of these results are doubtful; see the notes after them.", "values": {"net_doping_per_cm3": [1e+18, 1e+19, 1e+20, 1e+21], "seebeck_coefficient_microvolt_per_K": {"300 K": [783, 584, 385, 179], "600 K": [789, 591, 392, 185], "900 K": [793, 595, 396, 190]}, "seebeck_coefficient_with_scattering_by_density_of_states_microvolt_per_K": {"300 K": [788, 590, 390, 185], "600 K": [796, 598, 398, 193], "900 K": [802, 604, 404, 200]}, "conductivity_over_relaxation_time_1e18_per_ohm_m_s": {"300 K": [0.00073, 0.0073, 0.073, 0.66], "600 K": [0.0004, 0.004, 0.039, 0.36], "900 K": [0.00027, 0.0026, 0.026, 0.24]}, "fermi_level_below_the_valence_band_top_eV": {"300 K": [-0.21, -0.15, -0.09, -0.02], "600 K": [-0.44, -0.32, -0.2, -0.08], "900 K": [-0.68, -0.5, -0.32, -0.13]}, "conductivity_mass_in_electron_masses": {"300 K": [38, 38, 39, 43], "600 K": [71, 71, 72, 79], "900 K": [110, 110, 110, 120]}, "seebeck_mass_in_electron_masses": {"300 K": [9.4, 9.4, 9.3, 8.0], "600 K": [4.9, 4.9, 4.9, 4.2], "900 K": [3.4, 3.4, 3.4, 2.9]}, "highest_power_factor_over_relaxation_time_1e10_W_per_m_K2_s": {"300 K": 2.2, "600 K": 1.2, "900 K": 0.87}, "doping_at_that_power_factor_per_cm3": {"300 K": 8e+20, "600 K": 8e+20, "900 K": 8e+20}, "seebeck_coefficient_at_that_power_factor_microvolt_per_K": {"300 K": 201, "600 K": 207, "900 K": 208}, "gap_of_these_bands_eV": 3.43}, "structure": {"cell": {"a": 9.319}, "sites": [["Sr", "8c", 0.1921, 0.1921, 0.1921], ["Al", "12d", 0.25, 0.5, 0], ["O", "24g", 0.1537, 0.1537, 0.453], ["Se", "2a", 0, 0, 0]], "relaxed_in": "r²SCAN", "starting_structure": "a calculated one from the Materials Project"}, "ground_state": {"method": "r²SCAN", "program": "dft", "energy_above_hull_meV_per_atom": 2, "magnetic_order": "none"}, "notes_on_the_results": {"notes": ["The holes are so heavy that they may hop rather than move in bands, which the calculation assumes.", "The bands have a gap of 3.43 eV, against a gap of 3.52 eV without spin–orbit coupling.", "Within 0.3 eV of their top, the valence bands have maxima at Γ (one valley, shared by 2 bands) and at Γ (one valley, 0.27 eV lower)."]}, "run_times": {"this_property": ["r²SCAN+SOC single point with band energies, 3 runs (23 atoms, 3×3×3 k-mesh): from 14 s (bands at 10 k-points) to 37 s (bands at 32 k-points) on 16 vCPUs (AMD EPYC), summing to 65 s.", "BoltzTraP2, band interpolation and Boltzmann transport (23 atoms, 8 bands, 26 irreducible k-points): 4 s on 4 vCPUs (AMD EPYC).", "BoltzTraP2, band interpolation and search for valleys (23 atoms, 8 bands, 26 irreducible k-points): 2 s on 4 vCPUs (AMD EPYC).", "Together these used 18 vCPU-minutes."]}}